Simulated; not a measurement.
{"formula": "CaPt", "space_group": "P6_3/mmc", "property": "Bader charges", "method": {"name": "r²SCAN, with Bader's analysis of the density", "program": "our DFT code", "known_error": "In our tests on over 100 crystals, our DFT code's and VASP's mean charges of an element differed by 0.01 e in the median, and by about 0.3 e at most, in perchlorates, where our DFT code's match a calculation with all the electrons."}, "notes": ["A Bader charge is not an oxidation state: in a salt it's usually smaller, and in an alloy it also counts how the atoms share the space.", "Our own script averages the atoms' charges, and gives any maximum of the density on a bond between two like atoms of a non-metal or metalloid to those atoms.", "Electrons between the atoms, as in an electride, count as an atom's unless the density has a maximum there.", "The values leave out spin–orbit coupling."], "caution": "The crystal's structure or ground state is in some doubt; see the notes after the results.", "structure": {"cell": {"a": 4.543, "c": 5.387}, "sites": [["Ca", "2c", "1/3", "2/3", 0.25], ["Pt", "2a", 0, 0, 0]], "relaxed_in": "r²SCAN", "starting_structure": "a calculated one from the Open Quantum Materials Database"}, "values": {"mean_charges_e": {"Ca": 1.38, "Pt": -1.38}, "mean_basin_volumes_Å3": {"Ca": 14.2, "Pt": 34.0}}, "ground_state": {"method": "r²SCAN", "program": "our DFT code", "energy_above_hull_meV_per_atom": 0, "magnetic_order": "none"}, "notes_on_the_results": {"notes": ["The remaining notes are on the crystal's structure and ground state.", "Learned potentials relaxed some other structures of this formula and put them higher, and DFT didn't calculate them, so one may still be lower."]}, "run_times": {"this_property": ["Our DFT code, r²SCAN single point with Bader charges (4 atoms, 2,925 k-points): 15 s on 4 vCPUs (AMD EPYC)."]}}